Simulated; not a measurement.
{"formula": "TlMnAuCl6", "space_group": "C2", "property": "altermagnetism and spin splitting", "method": {"name": "r²SCAN+U+rVV10 (U = 1.7 eV on Mn)", "program": "dft", "known_error": "Its classing of a given order agreed with a second analysis for all 137 antiferromagnets in our tests, so it is as sure as the calculated order and structure."}, "notes": ["These values belong to the calculated collinear order, which may well not be the real one, and another order would have others.", "The values leave out spin–orbit coupling.", "The remaining notes are on the crystal's structure and ground state.", "In our tests on five chlorides and bromides, the gap in r²SCAN with a U was up to 1.5 eV too narrow.", "r²SCAN+U+rVV10 can choose the wrong magnetic order, or give one to a crystal that really has none."], "caution": "The crystal's structure or ground state is in some doubt; see the notes after the results.", "structure": {"cell": {"a": 7.008, "b": 10.497, "c": 6.997, "beta": 96.88}, "sites": [["Tl", "2a", 0, 0, 0], ["Mn", "2b", 0, 0.3135, 0.5], ["Au", "2b", 0, 0.677, 0.5], ["Cl", "4c", 0.1412, 0.5164, 0.693], ["Cl", "4c", 0.1678, 0.1997, 0.7624], ["Cl", "4c", 0.1822, 0.8302, 0.6779]], "relaxed_in": "r²SCAN+U+rVV10 (U = 1.7 eV on Mn)", "starting_structure": "a calculated one from the Alexandria database"}, "values": {"is_altermagnet": false, "largest_spin_moment_within_a_sphere_μB": 4.38}, "ground_state": {"method": "r²SCAN+U+rVV10", "program": "dft", "energy_above_hull_meV_per_atom": 86, "magnetic_order": "antiferromagnetic", "kind_of_order_is_decided_in_this_method": false}, "notes_on_the_results": {"notes": ["In the calculated order, spins are parallel out to 6.31 Å, and opposed in half of the Mn–Mn pairs at 7.00 Å and in all at 9.11 Å. The real crystal's pattern can be another.", "It isn't an altermagnet, since a translation takes one spin's atoms to the other's, which makes the two spins' bands the same at every k-point. None of the orders that were searched is one.", "The remaining notes are on the crystal's structure and ground state.", "The magnetic order is undecided, since the lowest states are too close to rank with confidence.", "The gap depends on the order: in r²SCAN+U+rVV10 and on the same k-points, another state, with a net moment of 5.0 μB per formula unit, has a gap that is 0.19 eV narrower."]}}